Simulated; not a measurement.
{"formula": "CrIr", "space_group": "Pmma", "property": "relaxed structure and formation energy", "method": {"name": "r²SCAN", "program": "dft", "known_error": "On magnetic metals in our tests, it missed measured formation enthalpies by 0.08 eV per atom and volumes by 2% on average. Its competing phases and elements may have used any of our builds. Put on one zero, their energies agreed within 0.13 meV per atom in nine of ten, but about one magnetic run in fifty ended in another state."}, "notes": ["A learned potential took the relaxation's first steps, and DFT finished it. No distortion of lower symmetry was looked for, except any that an order of spins or orbitals brings, so the crystal may be unstable against one.", "The values with spin–orbit coupling rest on a further run, with no atom moved and the spins started along c. All the others leave it out.", "The hull is built from a list of measured and predicted phases of these elements, in the same method. Most of those were relaxed by a learned potential and then loosely by DFT, which in a few left the potential's cell as it was.", "In our tests the cohesive energies of 22 transition metals missed by 0.4 eV per atom on average, and a compound carries its elements' errors in proportion.", "The states at the Fermi level are averaged over about 0.1 eV.", "The formation energy is relative to antiferromagnetic bcc Cr and fcc Ir.", "r²SCAN puts the magnetic metals Cr, Fe and Co too low in energy beside many of their compounds, so one that has been made can seem unstable, most of all where that element is among its competing phases. In our tests, the formation energies of CoSb, Co₂P, Zr₂Co, HfCo₂, FeGe, FeSi and Cr₃Si lay about 0.1 to 0.2 eV per atom above measured ones, but those of Pt's alloys with Cr or Fe (CrPt₃, FePt, FePt₃ and Fe₃Pt) lay about as far below.", "A non-collinear magnetic order, of which none was calculated, may be lower.", "r²SCAN can give a metal moments that are too large, or that the real one lacks, and can choose the wrong order."], "caution": "Some of these results are doubtful; see the notes after them.", "structure": {"cell": {"a": 4.289, "b": 2.731, "c": 4.594}, "sites": [["Cr", "2e", 0.25, 0, 0.1742], ["Ir", "2f", 0.25, 0.5, 0.6834]], "relaxed_in": "r²SCAN", "before_relaxation": {"source": "a calculated one from the Open Quantum Materials Database", "space_group": "Pmma", "cell": {"a": 4.206, "b": 2.684, "c": 4.608}, "sites": [["Cr", "2e", 0.25, 0, 0.1629], ["Ir", "2f", 0.25, 0.5, 0.6838]]}}, "values": {"formation_energy_eV_per_atom": -0.25, "energy_above_hull_meV_per_atom": 0, "cohesive_energy_eV_per_atom": 5.56, "band_gap_eV": 0.0, "states_at_fermi_level_per_eV_per_atom": 0.53, "unenhanced_sommerfeld_coefficient_mJ_per_K2_per_mol_of_atoms": 1.24, "density_g_per_cm3": 15.08, "volume_Å3_per_atom": 13.45, "magnetic_order": "antiferromagnetic", "kind_of_order_is_decided_in_this_method": true, "net_moment_μB_per_formula_unit": 0.0, "formation_energy_with_spin_orbit_eV_per_atom": -0.251, "band_gap_with_spin_orbit_eV": 0.0, "states_at_fermi_level_with_spin_orbit_per_eV_per_atom": 0.52, "dimensions_of_bonding": 3, "is_polar": false, "nearest_neighbours_Å": {"Cr–Ir": 2.62}, "neighbours": {"Cr": "8 Ir (4 at 2.62, 2 at 2.64 and 2 at 2.71 Å) and 4 Cr (2 at 2.68 and 2 at 2.73 Å) [anticuboctahedron]", "Ir": "8 Cr (4 at 2.62, 2 at 2.64 and 2 at 2.71 Å) and 4 Ir at 2.73 Å [anticuboctahedron]"}, "lowest_mixture_of_other_formulas": [{"formula": "Cr3Ir5", "space_group": "Cmmm", "share_of_atoms": 0.8, "formation_energy_eV_per_atom": -0.249, "structure_is_from": "Alexandria"}, {"formula": "Cr", "share_of_atoms": 0.2}], "energy_above_that_mixture_meV_per_atom": -51}, "notes_on_the_results": {"notes": ["Learned potentials relaxed some other structures of this formula and put them higher, and DFT didn't calculate them, so one may still be lower. The nearest are in space groups Cmmm and P4/mmm, and are estimated to lie about 40 and 50 meV per atom higher.", "The relaxed crystal is itself among the listed phases, one built by analogy with a form of WIr.", "In its magnetic order, a distortion shifts atoms by up to 0.02 Å, which is averaged out in the structure that is given."]}, "run_times": {"relaxation_and_ground_state": ["The learned potential PET-OMat, first guess at the structure, which DFT may not use (4 atoms): 8 s on 4 vCPUs (Intel Xeon).", "r²SCAN single point, 31 runs: from 5 s (4 atoms, 648 k-points, light settings) to 23 s (8 atoms, 324 k-points, spin-polarised, light settings) on 4 vCPUs, summing to 6.6 min.", "r²SCAN single point, 3 runs (spin-polarised): from 9 s (16 atoms, 189 k-points, light settings) to 17 s (8 atoms, 810 k-points) on 16 vCPUs (AMD EPYC), summing to 42 s.", "r²SCAN relaxation (4 atoms, 672 k-points, 5 steps): 11 s on 4 vCPUs (AMD EPYC).", "r²SCAN relaxation, 9 runs: from 7 s (4 atoms, 616 k-points, spin-polarised, 7 steps) to 44 s (16 atoms, 189 k-points, spin-polarised, 7 steps) on 16 vCPUs (AMD EPYC), summing to 2.8 min.", "r²SCAN single point, 6 runs (4 atoms, spin-polarised, light settings): from 14 s (540 k-points) to 19 s (588 k-points) on 4 vCPUs, summing to 1.7 min.", "r²SCAN single point with band energies (8 atoms, 810 k-points, bands at 531 k-points, spin-polarised): 23 s on 16 vCPUs (AMD EPYC).", "r²SCAN single point with density of states (8 atoms, 180 k-points, 1,440-point k-mesh for the density of states, spin-polarised): 14 s on 16 vCPUs (AMD EPYC).", "r²SCAN+SOC single point with density of states (8 atoms, 180 k-points, 1,440-point k-mesh for the density of states): 40 s on 16 vCPUs (AMD EPYC).", "Together these used 1.9 vCPU-hours."]}}